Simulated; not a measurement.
{"series": "Interstitials at the intrinsic stacking fault on (1 1 1) in fcc Ni", "what_changes": "the guest", "about": "These values are gathered from the members' own records, and the series may have further members that aren't given here. A pair of members is compared in the methods that have both. The methods disagree on it if two put it in opposite orders, each by more than any stated margin, and it's otherwise too close to tell if one is within that margin. Signs are counted likewise. A percentage is null where the mean size is within the margin. Agreement between methods doesn't show that they're right.", "quantities": [{"quantity": "the segregation energy on the lowest site found in the fault's own layers, in eV", "methods_and_checks": ["Each energy is against a site far from the fault, and is negative where the fault binds the guest. These segregation energies haven't been checked against measurements."], "members": [{"member": "interstitial H"}, {"member": "interstitial He"}, {"member": "interstitial B"}, {"member": "interstitial C"}, {"member": "interstitial N"}, {"member": "interstitial O"}, {"member": "interstitial F"}]}]}